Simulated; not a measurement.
{"formula": "BaSO4", "space_group": "Pnma", "property": "Seebeck coefficient against doping and temperature", "of": {"carriers": "holes"}, "method": {"name": "Boltzmann equation at a constant relaxation time, on HSE06's bands with spin–orbit coupling, as our own script fitted them to its levels and r²SCAN's", "program": "The DFT code and BoltzTraP2 26.3.1", "known_error": "In our only tests with gaps over 1 eV in r²SCAN, on three oxides and TiCoSb, whose gaps reach 2.2 eV, it fell short of all 14 measured coefficients, typically by a third. Our checks add no k-points between the lines that a note describes, so a value can occasionally be off by several times what they show, above all where many bands cross near an edge, as in a supercell."}, "notes": ["Each mass is that of one parabolic band with as many holes and the same conductivity or Seebeck coefficient.", "The values without an axis are for grains of all orientations side by side.", "While one sign of carrier conducts, the coefficient depends on how the relaxation time changes with energy, and not on its length. The second set of values has scattering in proportion to the density of states, which in doped crystals missed measurements by more, nearly always falling short, and sometimes had the wrong sign.", "Doping only moves the Fermi level in the static crystal's bands, which is crude at 10²¹ per cm³. Phonon drag and polarons are left out, and whether the crystal can be so doped or so heated isn't calculated.", "The remaining notes are on the crystal's structure and ground state.", "The gap in r²SCAN is typically 20 to 30% too narrow, by our tests."], "caution": "Some of these results are doubtful; see the notes after them.", "structure": {"cell": {"a": 8.905, "b": 5.454, "c": 7.177}, "sites": [["Ba", "4c", 0.1845, 0.25, 0.1577], ["S", "4c", 0.0635, 0.25, 0.6906], ["O", "4c", 0.1851, 0.25, 0.5502], ["O", "4c", 0.4135, 0.25, 0.8942], ["O", "8d", 0.0807, 0.0291, 0.8115]], "relaxed_in": "r²SCAN", "starting_structure": "a calculated one from the Materials Project"}, "values": {"net_doping_per_cm3": [1e+18, 1e+19, 1e+20, 1e+21], "seebeck_coefficient_microvolt_per_K": {"300 K": [773, 575, 378, 190], "600 K": [865, 666, 468, 273], "900 K": [910, 712, 513, 316]}, "seebeck_coefficient_with_scattering_by_density_of_states_microvolt_per_K": {"300 K": [707, 508, 311, 123], "600 K": [819, 620, 422, 230], "900 K": [885, 686, 488, 294]}, "seebeck_coefficient_by_axis_microvolt_per_K": {"a": {"300 K": [825, 627, 429, 233], "600 K": [878, 679, 481, 282], "900 K": [910, 712, 514, 315]}, "b": {"300 K": [768, 569, 372, 185], "600 K": [870, 672, 474, 279], "900 K": [918, 720, 522, 325]}, "c": {"300 K": [759, 561, 364, 175], "600 K": [851, 652, 454, 259], "900 K": [897, 699, 501, 304]}}, "conductivity_over_relaxation_time_1e18_per_ohm_m_s": {"300 K": [0.0031, 0.031, 0.31, 2.6], "600 K": [0.0017, 0.017, 0.17, 1.6], "900 K": [0.0013, 0.013, 0.13, 1.3]}, "conductivity_over_relaxation_time_by_axis_1e18_per_ohm_m_s": {"a": {"300 K": [0.0014, 0.014, 0.14, 1.4], "600 K": [0.001, 0.01, 0.1, 0.97], "900 K": [0.00079, 0.0079, 0.078, 0.77]}, "b": {"300 K": [0.0044, 0.043, 0.43, 3.6], "600 K": [0.0024, 0.024, 0.24, 2.2], "900 K": [0.0019, 0.019, 0.19, 1.8]}, "c": {"300 K": [0.0036, 0.036, 0.35, 2.9], "600 K": [0.0018, 0.017, 0.17, 1.6], "900 K": [0.0013, 0.013, 0.12, 1.2]}}, "fermi_level_below_the_valence_band_top_eV": {"300 K": [-0.18, -0.12, -0.06, 0.0], "600 K": [-0.42, -0.3, -0.19, -0.06], "900 K": [-0.68, -0.5, -0.32, -0.14]}, "conductivity_mass_in_electron_masses": {"300 K": [9.0, 9.0, 9.2, 11], "600 K": [17, 17, 17, 18], "900 K": [22, 22, 22, 22]}, "seebeck_mass_in_electron_masses": {"300 K": [8.7, 8.7, 8.7, 8.8], "600 K": [8.9, 8.9, 8.9, 8.8], "900 K": [8.4, 8.4, 8.4, 8.3]}, "highest_power_factor_over_relaxation_time_1e10_W_per_m_K2_s": {"300 K": 9.4, "600 K": 12, "900 K": 13}, "doping_at_that_power_factor_per_cm3": {"300 K": 1e+21, "600 K": 1e+21, "900 K": 1e+21}, "seebeck_coefficient_at_that_power_factor_microvolt_per_K": {"300 K": 190, "600 K": 273, "900 K": 316}, "gap_of_these_bands_eV": 8.12}, "ground_state": {"method": "r²SCAN", "program": "dft", "energy_above_hull_meV_per_atom": 0, "magnetic_order": "none"}, "notes_on_the_results": {"notes": ["The holes are so heavy that they may hop rather than move in bands, which the calculation assumes.", "The bands are r²SCAN's, corrected by a fit to HSE06's own levels at 36 k-points. Near the edges the fit misses a point that is left out of it by about 4 meV, on average.", "The bands have a gap of 8.12 eV, against a gap of 7.02 eV in r²SCAN with spin–orbit coupling.", "Within 0.3 eV of their top, the valence bands have maxima at a point near k = (0, 0, 0.33) (2 valleys), at the zone-boundary point k = (0.5, 0, 0.5) (one valley, 0.01 eV lower), at the zone-boundary point k = (0, 0.5, 0.5) (one valley, 0.04 eV lower), at the zone-boundary point k = (0.5, 0, 0) (one valley, shared by 2 bands, 0.10 eV lower) and further off at other points. Here k is in the reciprocal axes of the conventional cell. Valleys with a barrier of under 15 meV between them count as one. Where two bands cross, the interpolation can make the crossing look like a valley.", "The sums count the calculated bands' states within 1.2 eV of the band edges, with BoltzTraP2's limit on the Fermi function's argument (fd._FD_XMAX) set to 60. For the second set, our script finds the mean squared velocity at each energy in bins of 0.005 meV, on up to eight randomly shifted k-meshes.", "BoltzTraP2 interpolated the bands from 254 k-points that symmetry leaves distinct, and misses further points near the edges by about 2 meV. The crystal's lattice planes lie up to 8.9 Å apart, so each k-point near a band edge was put on a line of 12 across the zone, at right angles to those planes. As a check, the sums were repeated with lines of half as many, and with a Fourier series that is smoother from one line to the next, each time with other random shifts. That changes the given tables of Seebeck coefficients and conductivities by 4% or less, with a coefficient's size taken as at least 86 μV/K and at most 500.", "The highest power factor is sought among the dopings of 10¹⁷ to 10²¹ per cm³ that give the coefficient the carriers' own sign, and leave the Fermi level within 0.5 eV of the gap. At 300, 600 and 900 K it is still rising at one of those limits.", "The remaining notes are on the crystal's structure and ground state.", "The crystal's relaxation began in space group P2_12_12_1 with 24 atoms in the primitive cell, and ended within 0.03 Å of the higher symmetry of space group Pnma.", "Learned potentials relaxed some other structures of this formula and put them higher, and DFT didn't calculate them, so one may still be lower."]}, "run_times": {"this_property": ["r²SCAN+SOC single point with band energies, 5 runs (24 atoms, 36 k-points): from 20 s (bands at 6 k-points) to 90 s (bands at 60 k-points) on 16 vCPUs (AMD EPYC), summing to 3.7 min.", "Gaussian-process model of a hybrid's correction to the bands, 3 runs: 1 to 2 s each on 4 vCPUs (Intel Xeon), summing to 5 s.", "HSE06+SOC single point with band energies, 3 runs (24 atoms, 12 k-points, light settings): from 1.8 min (bands at 12 k-points) to 2.0 min (bands at 9 k-points) on 32 vCPUs (AMD EPYC), summing to 5.6 min.", "r²SCAN+SOC single point with band energies, 3 runs (24 atoms, 36 k-points): from 1.9 min to 3.0 min (both of those: bands at 60 k-points) on 16 vCPUs (Intel Xeon), summing to 7.7 min.", "BoltzTraP2, band interpolation and Boltzmann transport, 3 runs (24 atoms, 21 bands): from 23 s to 38 s (both of those: 254 irreducible k-points) on 4 vCPUs (AMD EPYC), summing to 90 s.", "BoltzTraP2, band interpolation and search for valleys (24 atoms, 21 bands, 79 irreducible k-points): 3 s on 4 vCPUs (AMD EPYC).", "Together these used 6.1 vCPU-hours."]}}